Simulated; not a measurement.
{"formula": "Sc4MgRh5", "space_group": "P4/mmm", "property": "surface energy and work function", "of": {"face": "(0 0 1)", "terminations": ["Mg, with Rh at 1.56 Å beneath it as cut", "Rh, with Sc at 1.51 Å beneath it as cut"]}, "method": {"name": "r²SCAN on a slab", "program": "dft", "known_error": "In our r²SCAN tests, work functions were 0.2 eV too low on average and up to 0.7 (37 faces of 16 crystals), and five elements' mean surface energies within 21% of measurement; compounds' are untested."}, "notes": ["The surface stress is rough: in our test on one face of a metal, it went from 0.8 to 1.9 N/m with the mesh and the thickness.", "The cut breaks 39.3 Mg–Rh (2.74 Å), 9.8 Rh–Rh (3.11 Å) and 9.8 Sc–Mg (3.07 Å) bonds per nm², for the two new faces together.", "The slab's two sides differ, so its energy and stress are their means, and any pair of numbers is in the order of the terminations.", "The slab is bare and stoichiometric. A learned potential (PET-OMat) chose its cut and starting positions, from which r²SCAN relaxed it, with its middle held. A reconstruction may have been missed, and no other thickness was tried."], "structure": {"cell": {"a": 3.192, "c": 15.858}, "sites": [["Sc", "2g", 0, 0, 0.1933], ["Sc", "2g", 0, 0, 0.3978], ["Mg", "1a", 0, 0, 0], ["Rh", "1d", 0.5, 0.5, 0.5], ["Rh", "2h", 0.5, 0.5, 0.0981], ["Rh", "2h", 0.5, 0.5, 0.2982]], "relaxed_in": "r²SCAN", "starting_structure": "a calculated one from the Open Quantum Materials Database", "slab": {"atoms": 10, "thickness_A": 15.9, "surface_cell": {"a": 3.19, "b": 3.19, "gamma": 90.0}}}, "values": {"mean_surface_energy_J_per_m2": 1.72, "work_function_eV": [2.89, 3.97], "mean_tensile_surface_stress_averaged_over_directions_N_per_m": 0.1, "outer_atoms_move_out_from_slab_middle_A": [{"Mg": -0.06}, {"Rh": -0.22}]}, "ground_state": {"method": "r²SCAN", "program": "dft", "energy_above_hull_meV_per_atom": 9, "magnetic_order": "none"}, "run_times": {"this_property": ["The learned potential PET-OMat, first guess at the structure, which DFT may not use (10 atoms): 8 s on 4 vCPUs (AMD EPYC).", "The learned potential PET-OMat, screening and relaxations of candidate slabs, 4 runs (at most 112 atoms): from 25 s (1 face) to 2.0 min (15 faces) on 16 vCPUs, summing to 3.4 min.", "r²SCAN relaxation in a fixed cell, 3 runs (cell with vacuum): from 23 s (10 atoms, 144 k-points, 4 steps) to 2.7 min (40 atoms, 36 k-points, 5 steps) on 16 vCPUs (Intel Xeon), summing to 5.6 min.", "r²SCAN single point (10 atoms, 289 k-points, cell with vacuum): 37 s on 4 vCPUs (Intel Xeon).", "r²SCAN single point, 5 runs: from 16 s (10 atoms, 1,428 k-points) to 1.9 min (40 atoms, 68 k-points, cell with vacuum) on 16 vCPUs (Intel Xeon), summing to 3.9 min.", "Together these used 3.5 vCPU-hours.", "These runs were for 3 cuts of its faces together."]}}